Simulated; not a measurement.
{"formula": "BaScF5", "space_group": "Immm", "property": "refractive index and optical absorption", "method": {"name": "r²SCAN by independent particles, moved to HSE06's gap, without excitons, local fields, phonons or spin–orbit coupling", "program": "dft", "known_error": "In our tests on 54 crystals with direct gaps over 1.2 eV, it missed the refractive index measured below the gap by 3% on average, while Abbe numbers were about a quarter too high, and absorption near the edge was often only half the measured."}, "notes": ["The onsets rest on HSE06's gap, which is too narrow in such halides, and leave out excitons, which lower a real edge and so take back part of that error. In our tests on five, that gap lay from 1.5 eV under the measured edge of absorption to 0.3 above it.", "Coordinates of k are in the reciprocal axes of the conventional cell.", "The remaining notes are on the crystal's structure and ground state.", "The gap of a halide in r²SCAN is typically 25 to 35% too narrow, by our tests."], "caution": "The crystal's structure or ground state is in some doubt; see the notes after the results.", "values": {"refractive_index_at_long_wavelengths": 1.42, "electronic_permittivity": 2.02, "refractive_index_at_589_nm": 1.43, "refractive_index_at_589_nm_by_polarisation": {"along a": 1.42, "along b": 1.42, "along c": 1.45}, "birefringence_at_long_wavelengths": 0.024, "birefringence_at_589_nm": 0.025, "abbe_number": 84, "onset_of_direct_absorption_at_1_per_μm_eV": 9.24, "onset_above_band_gap_eV": 0.33, "onset_of_direct_absorption_at_10_per_μm_eV": 9.38, "direct_absorption_at_589_nm_per_μm": 0, "efficiency_of_an_ideal_solar_cell_0.5_μm_thick_by_direct_absorption_percent": 0.0}, "structure": {"cell": {"a": 4.168, "b": 7.228, "c": 9.025}, "sites": [["Ba", "2a", 0, 0, 0], ["Sc", "2c", 0.5, 0.5, 0], ["F", "2d", 0.5, 0, 0.5], ["F", "4h", 0, 0.2807, 0.5], ["F", "4i", 0, 0, 0.2812]], "relaxed_in": "r²SCAN", "starting_structure": "a calculated one from the Alexandria database"}, "ground_state": {"method": "r²SCAN", "program": "dft", "energy_above_hull_meV_per_atom": 84, "magnetic_order": "none"}, "notes_on_the_results": {"notes": ["Every transition is moved up by 1.71 eV, which makes the least direct gap 8.98 eV, as in HSE06. The band gap in HSE06 is 8.91 eV, and without phonons nothing is absorbed between the two.", "The transition across r²SCAN's least direct gap, at the zone-boundary point k = (0, 0, 1), is forbidden or nearly so: its Kane energy 2|p|²/m is under 0.01 eV. The first transition at that point whose mean Kane energy is 1 eV or more lies 0.40 eV higher.", "Some polarisation reaches 1 per μm at 9.20 eV, and at 9.33 eV all of them do, a spread of 0.13 eV. By axis, it is first reached at 9.21 eV along a, 9.25 eV along b and 9.33 eV along c.", "Up to 16 eV, the mean ε₂, smoothed by 0.1 eV, has peaks of 2.8 at 9.8 eV, 1.5 at 10.5 eV, 3.0 at 12.8 eV and 1.1 at 15.1 eV.", "The remaining notes are on the crystal's structure and ground state.", "Another structure of this formula, one built by analogy with a form of BaYF₅, in space group C2/c, lies 52 meV per atom below the crystal."]}, "run_times": {"this_property": ["HSE06 single point with band energies (7 atoms, 45 k-points, bands at 9 k-points): 10 s on 16 vCPUs (AMD EPYC).", "r²SCAN single point with independent-particle optics (7 atoms, 135 k-points, 70 bands, k·p interpolation between the k-points): 39 s on 4 vCPUs (AMD EPYC).", "r²SCAN single point with independent-particle optics (7 atoms, 135 k-points, 1 k-point for the optics, 30 empty bands): 9 s on 4 vCPUs (AMD EPYC).", "Together these used 5.9 vCPU-minutes."]}}